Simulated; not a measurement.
{"formula": "LaYSc2", "space_group": "Cmmm", "property": "orbital make-up of the electronic states", "method": {"name": "r²SCAN, with Löwdin's projections of the states", "program": "our DFT code", "known_error": "In our tests on 61 crystals, our DFT code and VASP agreed within 0.05 eV on a centre and 1 point on a share nine times in ten, but another choice of orbitals often changes a share by 10 to 60% of itself, and typically moves a centre by 0.1 eV, or by 0.3 for an early metal's d and 0.7 for a metal's p."}, "notes": ["Our DFT code projects the states on free atoms' orbitals, made orthogonal by Löwdin's method, and our own script averages over energy, so counts and shares are approximate.", "A shell's centre is the mean energy of the middle 80% of its filled states, over all its element's atoms, and its marks are the means around their 10% and 90% points. Its count includes its share of the bonds, so a formally empty shell has one too.", "Energies are from the Fermi level, and states are counted down to −12 eV, or −17 for La 5d, Y 4d and Sc 3d. A shell may have gaps between its marks, so its centre is a mean and needn't be a level. Weight in a distant band can pull a mark far out, and the centre too.", "Densities of states are of both spins, and are converged to about 5%, except beside narrow peaks and in dips. Those at the Fermi level are averaged over about 0.1 eV, so beside a steep edge they take in its tail.", "The rest of the states lies in shells that aren't named, such as most elements' outer s, or in no orbital, as between the atoms. Most metals' empty p shells aren't projected on, so their neighbours' counts and shares take in part of that weight.", "The d shells of La, Y and Sc are wide enough to take in part of the neighbours' states, so their weight in the filled states and at the Fermi level can be too high.", "The f shell of La is empty in the free atom, so its count is mixed in from other states, and its weight in the filled states and at the Fermi level depends much on the projection."], "structure": {"cell": {"a": 7.221, "b": 8.99, "c": 3.63}, "sites": [["La", "2a", 0, 0, 0], ["Y", "2b", 0.5, 0, 0], ["Sc", "4f", 0.25, 0.25, 0.5]], "relaxed_in": "r²SCAN", "starting_structure": "a calculated one from the Alexandria database"}, "values": {"filled_shells": {"La 5d": {"electrons_per_atom": 2.9, "centre_eV": -1.01, "lower_mark_eV": -2.2, "upper_mark_eV": -0.2}, "La 4f": {"electrons_per_atom": 0.1, "centre_eV": -0.41, "lower_mark_eV": -1.2, "upper_mark_eV": -0.1}, "Y 4d": {"electrons_per_atom": 2.2, "centre_eV": -0.89, "lower_mark_eV": -2.0, "upper_mark_eV": -0.2}, "Sc 3d": {"electrons_per_atom": 1.7, "centre_eV": -0.71, "lower_mark_eV": -1.8, "upper_mark_eV": -0.1}}, "states_at_the_fermi_level_per_eV_per_atom": 1.28, "mean_states_per_eV_per_atom_in_ranges_from_the_fermi_level": {"−1.5 to 0 eV": 1.3, "−0.3 to 0 eV": 1.61, "0 to 0.3 eV": 1.16, "0 to 1.5 eV": 1.72}, "shares_at_the_fermi_level_percent": {"Sc 3d": 49, "Y 4d": 21, "La 5d": 15, "La 4f": 4, "the rest": 11}, "states_at_the_fermi_level_per_eV_per_atom_of_its_element": {"La 5d": 0.8, "La 4f": 0.18, "Y 4d": 1.07, "Sc 3d": 1.25}}, "ground_state": {"method": "r²SCAN", "program": "our DFT code", "energy_above_hull_meV_per_atom": 90, "magnetic_order": "none"}, "notes_on_the_results": {"notes": ["Within 1.5 eV of the Fermi level the density of states, per eV and atom and averaged over about 0.1 eV, is highest (2.30) at +1.15 eV. Within 1.5 eV of the Fermi level it is lowest (0.83) at −1.15 eV."]}, "run_times": {"this_property": ["Our DFT code, r²SCAN single point with density of states (4 atoms, 490 k-points, 2,592-point k-mesh for the density of states): 59 s on 4 vCPUs (Intel Xeon)."]}}